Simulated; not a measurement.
{"material": "Zn on AlGaAs₂(110)", "family": "semiconductors under one contact", "design": {"semiconductor": "AlGaAs2", "face": "(110)", "contact": "Zn"}, "name": "Zn on AlGaAs₂(110)", "semiconductor": "AlGaAs2", "semiconductor_face": "(110)", "contact": "Zn", "contact_structure": "hcp", "contact_space_group": "P6_3/mmc", "spin": "none, so any magnetic order is left out", "terminating_element": null, "segregated_element": null, "method": "Periodic cells of alternating semiconductor and contact, each with two interfaces and its own orientation of the contact, which takes the strain. The learned potential PET-MAD chose each cell's endings and arrangement. Our DFT code then relaxed all but the semiconductor's middle in r²SCAN (PAW, 480 eV). A barrier joins r²SCAN's Fermi level to the bulk's HSE06 band edges through the electrostatic potential in that middle, with spin–orbit coupling in the valence edge. It and the interface energy are means of the cell's two interfaces. The interface energy is against the bulk semiconductor and the strained contact, whose strain energy is the learned potential's, at the chemical potentials given, which are in the middle of any range that is left free, and against the pure element for any added atoms. That with no reservoir has each cell at the potentials that favour it least, of those that the two crystals allow with the difference between the two mixed elements held as given. A relaxation has settled once its forces are under 0.12 eV/Å and the next step promises under 0.03 eV, or once they are under 0.35 eV/Å and two steps have gained under 0.03 eV.", "check_against_measurements": {"summary": "The calculated electron barriers were compared with 84 published values, for cleanly laid metals and a few silicides on 16 semiconductors, and their difference between two semiconductors under one contact was 0.42 eV off (root mean square), or 0.38 eV without two partly finished cases. Diamond, SiC, GaN and ZnO were then set aside, as their barriers had been 0.6 to 1.2 eV off in separate checks of changing the contact, and on the other eleven it was 0.30 eV off, against 0.58 eV for predicting none, with barriers that were 0.16 eV too low on average, and nearly 0.4 eV on ZnS, ZnTe and CdTe. The difference between two contacts on one III–V crystal was worse than predicting none, and so was that between two nitrides or other such compounds on Si or Ge. On Ge, counting a later comparison, six of the seven contacts that were calculated under 0.35 eV measure 0.49 to 0.60. The ordered alloys, InAs, GaSb, AlSb, AlP, BP, BAs, BeTe, CdSe, the polar faces of CdS, compound contacts on any of these but Si and Ge, hole barriers, interface energies and the effect of changing the face are unchecked.", "properties": {"electron barrier": {"bar": "missed, with an error in a change of 0.42 eV, against a bar of 0.40 and 1.50 for predicting no change, once two partly finished cases are counted", "least_change_taken_as_resolved": "0.45 eV"}}, "failed": {"a barrier's change between two contacts on one III–V crystal": "an error in a change of 0.22 eV, against a bar of 0.40 and 0.17 for predicting no change", "a barrier's change between two nitrides or other such compounds on Si or Ge": "an error in a change of 0.36 eV, against a bar of 0.40 and 0.26 for predicting no change"}}, "notes": ["arsenic's chemical potential is against its layers as r²SCAN relaxed them, which lie much further apart than in grey arsenic", "every interface is clean and at 0 K; the search lets the outer 3 to 4 Å of each crystal mix, which for a reactive metal can take up most or all of the contact, as that may be only 11 Å thick", "the search is short and can miss the lowest arrangement, and the barriers have no image lowering or band bending", "the k-mesh is shifted to leave out the zone's centre, so states at a band's very edge aren't sampled; a negative barrier means that the Fermi level lies in the band, and its size is rough", "VASP supplied the band edges' small steps from the k-mesh to the true extrema, and the spin–orbit shift", "the two mixed elements' chemical potentials differ as the energies of formation of AlAs and GaAs do, or as nearly as the contact allows", "AlGaAs₂ is an ordered crystal, which stands for the alloy with equal parts", "a parent compound's calculated gap is 0.2 to 0.4 eV too narrow, so this crystal's is probably narrower than the real alloy's"], "caution": "Some of these results are doubtful; see the notes after them.", "electron_barrier_eV": 1.05, "hole_barrier_eV": 0.69, "hse06_band_gap_eV": 1.74, "interface_energy_J_per_m2": 0.74, "interface_energy_with_no_reservoir_J_per_m2": 0.88, "values_are": "means over the cells", "cells_without_a_result": 0, "barrier_standard_error_eV": 0.08, "barrier_standard_error_is": "from the 0.14 eV by which such a contact's cells usually scatter", "chemical_potentials_against_the_elements_eV": {"Al": -0.79, "Ga": -0.45, "As": -0.45, "Zn": 0.0}, "cells": [{"contact_face": "(0001)", "contact_strains_percent": [5.3, -1.5], "area_angstrom2": 68.3, "formula": "Al20As42Ga20Zn61", "electron_barrier_eV": 0.97, "hole_barrier_eV": 0.77, "interface_energy_J_per_m2": 0.66, "rough_electron_barriers_at_the_semiconductors_upper_and_lower_faces_from_the_field_in_its_middle_eV": [1.09, 0.84], "k_mesh": [4, 4, 1], "largest_force_eV_per_angstrom": 0.048, "relaxation_settled": true, "thickest_mixed_layer_angstrom": 0.3, "contact_atoms": 61, "contact_atoms_over_3.6_angstrom_from_the_semiconductors": 43, "structure_from_the_learned_potential": {"lattice_angstrom": [[4.015, 5.667, 0.0], [-8.029, 5.667, 0.0], [1.247, -1.937, 41.174]], "species": ["Zn", "Zn", "Zn", "Zn", "Zn", "Zn", "Zn", "Zn", "Zn", "Zn", "Zn", "Zn", "Zn", "Zn", "Zn", "Zn", "Zn", "Zn", "Zn", "Al", "Al", "As", "Zn", "As", "As", "As", "As", "As", "Ga", "Ga", "Ga", "Al", "Al", "Al", "As", "As", "As", "Ga", "As", "Ga", "As", "Ga", "As", "Al", "Al", "Al", "As", "As", "As", "Ga", "As", "Ga", "As", "Ga", "As", "Al", "Al", "Al", "As", "As", "As", "Ga", "As", "Ga", "As", "Ga", "As", "Al", "Al", "Al", "As", "As", "As", "Ga", "As", "Ga", "As", "Ga", "As", "As", "As", "As", "Al", "Al", "Al", "Ga", "Ga", "Ga", "As", "As", "As", "As", "As", "Al", "As", "Al", "Al", "Zn", "Ga", "Ga", "As", "As", "As", "Zn", "Zn", "Zn", "Zn", "Zn", "Zn", "Zn", "Zn", "Zn", "Zn", "Zn", "Zn", "Zn", "Zn", "Zn", "Zn", "Zn", "Zn", "Zn", "Zn", "Zn", "Zn", "Zn", "Zn", "Zn", "Zn", "Zn", "Zn", "Zn", "Zn", "Zn", "Zn", "Zn", "Zn", "Zn", "Zn", "Zn", "Zn", "Zn", "Zn"], "cartesian_positions_angstrom": [[-1.723, 8.182, -16.433], [-3.842, 6.573, -16.314], [0.758, 6.973, -16.317], [-1.125, 2.916, -16.251], [3.414, 6.024, -16.237], [1.072, 4.267, -16.231], [-4.202, 9.117, -16.191], [-3.556, 3.934, -16.231], [-6.143, 5.122, -16.157], [-1.466, 5.486, -16.116], [-5.188, 7.606, -14.31], [2.26, 7.085, -14.165], [0.379, 2.784, -14.157], [2.58, 4.512, -14.171], [-2.473, 6.991, -14.159], [-4.448, 5.239, -14.159], [-0.195, 8.192, -14.146], [0.103, 5.65, -14.027], [-7.167, 5.931, -13.893], [-2.002, 2.82, -12.088], [-2.025, 8.398, -12.083], [-3.919, 9.983, -12.113], [-6.055, 8.597, -11.956], [-0.074, 4.331, -12.0], [-4.043, 4.215, -12.0], [-6.013, 7.102, -10.078], [2.027, 7.096, -10.062], [-2.024, 7.069, -10.034], [-3.996, 11.351, -10.038], [-4.04, 5.683, -9.979], [0.013, 5.708, -9.969], [-6.011, 8.483, -8.044], [-1.999, 2.83, -8.034], [-2.022, 8.504, -8.027], [-4.019, 9.914, -8.043], [-4.016, 4.222, -8.022], [0.01, 4.232, -8.022], [-4.015, 5.667, -6.022], [-2.007, 7.089, -6.022], [4.015, 5.667, -6.022], [-6.022, 7.089, -6.022], [0.0, 5.667, -6.022], [-2.007, 1.422, -6.022], [-2.007, 8.5, -4.015], [2.007, 2.833, -4.015], [-2.007, 2.833, -4.015], [-4.015, 4.245, -4.015], [-4.015, 9.911, -4.015], [0.0, 4.245, -4.015], [-4.015, 5.667, -2.007], [-2.007, 7.089, -2.007], [4.015, 5.667, -2.007], [-6.022, 7.089, -2.007], [0.0, 5.667, -2.007], [-2.007, 1.422, -2.007], [-2.007, 8.5, 0.0], [-6.022, 8.5, 0.0], [-2.007, 2.833, 0.0], [-4.015, 4.245, 0.0], [-4.015, 9.911, 0.0], [0.0, 4.245, 0.0], [-4.015, 5.667, 2.007], [-2.007, 7.089, 2.007], [4.015, 5.667, 2.007], [-6.022, 7.089, 2.007], [0.0, 5.667, 2.007], [-2.007, 1.422, 2.007], [-2.007, 8.5, 4.015], [-6.022, 8.5, 4.015], [-2.007, 2.833, 4.015], [-4.015, 4.245, 4.015], [-4.015, 9.911, 4.015], [0.0, 4.245, 4.015], [-4.015, 5.667, 6.022], [-2.007, 7.089, 6.022], [4.015, 5.667, 6.022], [-6.022, 7.089, 6.022], [0.0, 5.667, 6.022], [-2.007, 1.422, 6.022], [-4.018, 9.9, 8.021], [-4.019, 4.244, 8.026], [-0.0, 4.244, 8.033], [-2.008, 2.836, 8.031], [-2.009, 8.496, 8.033], [-6.028, 8.492, 8.045], [-4.014, 11.301, 10.035], [-4.024, 5.68, 10.022], [0.001, 5.671, 10.04], [2.021, 7.078, 10.031], [-2.01, 7.092, 10.048], [-6.039, 7.092, 10.071], [-4.024, 4.224, 12.003], [-4.027, 9.926, 12.075], [-1.996, 2.854, 12.004], [0.006, 4.28, 12.079], [-2.036, 8.504, 12.054], [-6.023, 8.509, 12.088], [3.979, 5.906, 13.82], [-3.942, 5.584, 14.018], [-0.062, 5.7, 14.103], [-2.049, 7.131, 14.1], [1.916, 7.256, 14.12], [-5.917, 7.114, 14.168], [-2.084, 3.544, 15.666], [2.556, 5.543, 15.99], [-2.67, 8.49, 15.997], [-5.413, 8.608, 16.013], [-6.91, 5.362, 16.047], [-4.465, 4.322, 16.068], [0.304, 4.328, 16.12], [-0.737, 2.19, 17.696], [1.062, 6.306, 18.051], [-1.411, 7.276, 18.073], [-3.314, 3.161, 18.08], [-4.005, 8.351, 18.17], [-6.099, 6.818, 18.172], [-1.8, 9.893, 18.189], [-3.569, 5.803, 18.192], [-1.168, 4.745, 18.137], [1.486, 3.692, 18.266], [-4.295, 11.075, 18.347], [-6.699, 5.449, 20.476], [0.836, 2.318, 20.432], [-1.687, 3.348, 20.358], [-4.201, 4.384, 20.478], [-4.936, 9.535, 20.456], [0.522, 4.914, 20.406], [-2.023, 5.93, 20.442], [-4.536, 6.965, 20.44], [2.696, 6.481, 20.474], [0.16, 7.484, 20.366], [-2.395, 8.515, 20.423], [-1.887, 9.873, 22.729], [-6.239, 6.758, 22.722], [-0.739, 2.178, 22.719], [-3.348, 3.204, 22.729], [-4.109, 8.284, 22.774], [1.421, 3.703, 22.696], [-1.085, 4.736, 22.598], [-3.761, 5.75, 22.819], [-4.349, 10.889, 22.67], [1.119, 6.305, 22.631], [-1.536, 7.317, 22.64]]}, "structure_relaxed_in_r2scan": {"lattice_angstrom": [[4.015, 5.667, 0.0], [-8.029, 5.667, 0.0], [1.268, -1.936, 41.18]], "species": ["Zn", "Zn", "Zn", "Zn", "Zn", "Zn", "Zn", "Zn", "Zn", "Zn", "Zn", "Zn", "Zn", "Zn", "Zn", "Zn", "Zn", "Zn", "Zn", "Al", "Al", "As", "Zn", "As", "As", "As", "As", "As", "Ga", "Ga", "Ga", "Al", "Al", "Al", "As", "As", "As", "Ga", "As", "Ga", "As", "Ga", "As", "Al", "Al", "Al", "As", "As", "As", "Ga", "As", "Ga", "As", "Ga", "As", "Al", "Al", "Al", "As", "As", "As", "Ga", "As", "Ga", "As", "Ga", "As", "Al", "Al", "Al", "As", "As", "As", "Ga", "As", "Ga", "As", "Ga", "As", "As", "As", "As", "Al", "Al", "Al", "Ga", "Ga", "Ga", "As", "As", "As", "As", "As", "Al", "As", "Al", "Al", "Zn", "Ga", "Ga", "As", "As", "As", "Zn", "Zn", "Zn", "Zn", "Zn", "Zn", "Zn", "Zn", "Zn", "Zn", "Zn", "Zn", "Zn", "Zn", "Zn", "Zn", "Zn", "Zn", "Zn", "Zn", "Zn", "Zn", "Zn", "Zn", "Zn", "Zn", "Zn", "Zn", "Zn", "Zn", "Zn", "Zn", "Zn", "Zn", "Zn", "Zn", "Zn", "Zn", "Zn", "Zn"], "cartesian_positions_angstrom": [[-1.736, 8.195, -16.379], [-3.852, 6.556, -16.291], [0.744, 6.98, -16.312], [-1.127, 2.927, -16.265], [3.417, 6.021, -16.257], [1.053, 4.312, -16.272], [-4.214, 9.09, -16.209], [-3.56, 3.935, -16.267], [-6.149, 5.124, -16.176], [-1.468, 5.505, -16.14], [-5.213, 7.597, -14.325], [2.263, 7.091, -14.171], [0.392, 2.798, -14.162], [2.601, 4.515, -14.2], [-2.444, 6.99, -14.145], [-4.422, 5.263, -14.118], [-0.184, 8.167, -14.136], [0.117, 5.619, -14.035], [-7.165, 5.934, -13.911], [-2.007, 2.813, -12.086], [-2.037, 8.395, -12.074], [-3.912, 9.998, -12.114], [-6.042, 8.616, -11.944], [-0.081, 4.316, -11.992], [-4.053, 4.188, -11.985], [-6.008, 7.11, -10.064], [2.023, 7.1, -10.05], [-2.027, 7.07, -10.016], [-3.994, 11.365, -10.041], [-4.04, 5.684, -9.98], [0.012, 5.712, -9.968], [-6.009, 8.489, -8.04], [-1.999, 2.831, -8.032], [-2.024, 8.504, -8.024], [-4.017, 9.925, -8.042], [-4.018, 4.226, -8.018], [0.011, 4.237, -8.017], [-4.015, 5.667, -6.022], [-2.007, 7.089, -6.022], [4.015, 5.667, -6.022], [-6.022, 7.089, -6.022], [0.0, 5.667, -6.022], [-2.007, 1.422, -6.022], [-2.007, 8.5, -4.015], [2.007, 2.833, -4.015], [-2.007, 2.833, -4.015], [-4.015, 4.245, -4.015], [-4.015, 9.911, -4.015], [0.0, 4.245, -4.015], [-4.015, 5.667, -2.007], [-2.007, 7.089, -2.007], [4.015, 5.667, -2.007], [-6.022, 7.089, -2.007], [0.0, 5.667, -2.007], [-2.007, 1.422, -2.007], [-2.007, 8.5, 0.0], [-6.022, 8.5, 0.0], [-2.007, 2.833, 0.0], [-4.015, 4.245, 0.0], [-4.015, 9.911, 0.0], [0.0, 4.245, 0.0], [-4.015, 5.667, 2.007], [-2.007, 7.089, 2.007], [4.015, 5.667, 2.007], [-6.022, 7.089, 2.007], [0.0, 5.667, 2.007], [-2.007, 1.422, 2.007], [-2.007, 8.5, 4.015], [-6.022, 8.5, 4.015], [-2.007, 2.833, 4.015], [-4.015, 4.245, 4.015], [-4.015, 9.911, 4.015], [0.0, 4.245, 4.015], [-4.015, 5.667, 6.022], [-2.007, 7.089, 6.022], [4.015, 5.667, 6.022], [-6.022, 7.089, 6.022], [0.0, 5.667, 6.022], [-2.007, 1.422, 6.022], [-4.019, 9.908, 8.018], [-4.021, 4.248, 8.022], [-0.002, 4.254, 8.033], [-2.009, 2.838, 8.03], [-2.012, 8.496, 8.035], [-6.03, 8.496, 8.043], [-4.014, 11.304, 10.035], [-4.033, 5.677, 10.022], [-0.004, 5.678, 10.044], [2.018, 7.08, 10.028], [-2.02, 7.087, 10.047], [-6.04, 7.092, 10.063], [-4.041, 4.224, 11.994], [-4.03, 9.933, 12.06], [-1.997, 2.872, 11.995], [0.008, 4.282, 12.065], [-2.045, 8.497, 12.063], [-6.022, 8.511, 12.084], [3.948, 5.908, 13.826], [-3.998, 5.604, 14.014], [-0.05, 5.681, 14.12], [-2.05, 7.081, 14.083], [1.895, 7.275, 14.112], [-5.944, 7.145, 14.17], [-2.062, 3.43, 15.774], [2.556, 5.643, 16.019], [-2.623, 8.415, 15.988], [-5.273, 8.738, 15.9], [-6.915, 5.263, 15.985], [-4.437, 4.27, 16.044], [0.338, 4.284, 16.123], [-0.707, 2.185, 17.806], [1.01, 6.288, 18.056], [-1.454, 7.294, 18.095], [-3.334, 3.171, 18.119], [-4.007, 8.334, 18.12], [-6.099, 6.796, 18.143], [-1.811, 9.892, 18.162], [-3.619, 5.785, 18.182], [-1.196, 4.774, 18.112], [1.562, 3.694, 18.242], [-4.272, 11.025, 18.329], [-6.726, 5.436, 20.506], [0.817, 2.3, 20.405], [-1.676, 3.377, 20.373], [-4.22, 4.386, 20.461], [-4.941, 9.544, 20.456], [0.502, 4.92, 20.396], [-2.044, 5.937, 20.458], [-4.556, 6.984, 20.414], [2.666, 6.484, 20.401], [0.137, 7.491, 20.371], [-2.41, 8.51, 20.491], [-1.864, 9.909, 22.73], [-6.22, 6.779, 22.712], [-0.705, 2.171, 22.677], [-3.322, 3.223, 22.679], [-4.066, 8.29, 22.782], [1.443, 3.73, 22.678], [-1.07, 4.75, 22.624], [-3.759, 5.755, 22.829], [-4.349, 10.902, 22.663], [1.1, 6.297, 22.648], [-1.502, 7.332, 22.692]]}}, {"contact_face": "(0001)", "contact_strains_percent": [5.1, -1.3], "area_angstrom2": 68.3, "formula": "Al17As39Ga18Zn66", "electron_barrier_eV": 1.13, "hole_barrier_eV": 0.61, "interface_energy_J_per_m2": 0.82, "rough_electron_barriers_at_the_semiconductors_upper_and_lower_faces_from_the_field_in_its_middle_eV": [1.26, 1.0], "k_mesh": [4, 4, 1], "largest_force_eV_per_angstrom": 0.047, "relaxation_settled": true, "thickest_mixed_layer_angstrom": 0.3, "contact_atoms": 66, "contact_atoms_over_3.6_angstrom_from_the_semiconductors": 47, "structure_from_the_learned_potential": {"lattice_angstrom": [[4.015, 5.667, 0.0], [-8.029, 5.667, 0.0], [2.05, -0.547, 39.468]], "species": ["Zn", "Zn", "Zn", "Zn", "Zn", "Zn", "Zn", "Zn", "Zn", "Zn", "Zn", "Zn", "Zn", "Zn", "Zn", "Zn", "Zn", "Zn", "Zn", "Zn", "Al", "As", "As", "Zn", "Al", "As", "As", "As", "As", "Ga", "Ga", "Ga", "Al", "Al", "Al", "As", "As", "As", "Ga", "As", "Ga", "As", "Ga", "As", "Al", "Al", "Al", "As", "As", "As", "Ga", "As", "Ga", "As", "Ga", "As", "Al", "Al", "Al", "As", "As", "As", "Ga", "As", "Ga", "As", "Ga", "As", "Al", "Al", "Al", "As", "As", "As", "Ga", "As", "Ga", "As", "Ga", "As", "As", "As", "As", "Al", "Al", "Al", "Ga", "Ga", "Ga", "As", "As", "As", "Zn", "As", "Zn", "Zn", "As", "As", "Zn", "Zn", "Zn", "Zn", "Zn", "Zn", "Zn", "Zn", "Zn", "Zn", "Zn", "Zn", "Zn", "Zn", "Zn", "Zn", "Zn", "Zn", "Zn", "Zn", "Zn", "Zn", "Zn", "Zn", "Zn", "Zn", "Zn", "Zn", "Zn", "Zn", "Zn", "Zn", "Zn", "Zn", "Zn", "Zn", "Zn", "Zn", "Zn", "Zn", "Zn", "Zn"], "cartesian_positions_angstrom": [[-1.567, 7.441, -16.607], [0.969, 8.012, -16.506], [-4.124, 6.924, -16.486], [1.975, 3.28, -16.398], [-6.695, 6.385, -16.408], [2.834, 5.873, -16.297], [-0.581, 2.881, -16.317], [-4.852, 4.342, -16.227], [-3.439, 9.514, -16.238], [0.27, 5.371, -16.123], [-2.263, 4.895, -15.934], [-2.84, 7.705, -14.354], [-5.441, 7.509, -14.306], [1.765, 6.977, -14.245], [-0.324, 8.384, -14.239], [2.345, 4.478, -14.086], [-6.806, 5.325, -14.038], [-3.956, 5.474, -14.0], [0.12, 2.128, -13.892], [-1.094, 5.893, -13.788], [-1.994, 2.765, -12.104], [-0.08, 4.378, -12.13], [-3.921, 9.973, -12.089], [-6.043, 8.568, -12.036], [-1.988, 8.419, -12.013], [-3.997, 4.206, -11.932], [-6.02, 7.147, -10.089], [2.018, 7.062, -10.071], [-2.005, 7.044, -10.014], [-3.974, 11.366, -10.038], [0.009, 5.638, -10.01], [-4.051, 5.704, -9.964], [-2.007, 2.817, -8.047], [-6.01, 8.496, -8.037], [-2.017, 8.504, -8.023], [-4.01, 9.921, -8.046], [-4.02, 4.229, -8.017], [0.004, 4.22, -8.021], [-4.015, 5.667, -6.022], [-2.007, 7.089, -6.022], [4.015, 5.667, -6.022], [-6.022, 7.089, -6.022], [0.0, 5.667, -6.022], [-2.007, 1.422, -6.022], [-2.007, 8.5, -4.015], [2.007, 2.833, -4.015], [-2.007, 2.833, -4.015], [-4.015, 4.245, -4.015], [-4.015, 9.911, -4.015], [0.0, 4.245, -4.015], [-4.015, 5.667, -2.007], [-2.007, 7.089, -2.007], [4.015, 5.667, -2.007], [-6.022, 7.089, -2.007], [0.0, 5.667, -2.007], [-2.007, 1.422, -2.007], [-2.007, 8.5, 0.0], [-6.022, 8.5, 0.0], [-2.007, 2.833, 0.0], [-4.015, 4.245, 0.0], [-4.015, 9.911, 0.0], [0.0, 4.245, 0.0], [-4.015, 5.667, 2.007], [-2.007, 7.089, 2.007], [4.015, 5.667, 2.007], [-6.022, 7.089, 2.007], [0.0, 5.667, 2.007], [-2.007, 1.422, 2.007], [-2.007, 8.5, 4.015], [-6.022, 8.5, 4.015], [-2.007, 2.833, 4.015], [-4.015, 4.245, 4.015], [-4.015, 9.911, 4.015], [0.0, 4.245, 4.015], [-4.015, 5.667, 6.022], [-2.007, 7.089, 6.022], [4.015, 5.667, 6.022], [-6.022, 7.089, 6.022], [0.0, 5.667, 6.022], [-2.007, 1.422, 6.022], [-4.019, 4.194, 7.984], [-0.011, 4.249, 8.049], [-4.013, 9.928, 8.055], [-6.024, 8.528, 8.014], [-2.034, 8.489, 8.035], [-1.994, 2.807, 8.05], [-4.051, 5.701, 9.874], [-4.043, 11.414, 10.023], [0.047, 5.628, 10.09], [-6.016, 7.134, 10.029], [-1.995, 7.053, 10.049], [1.985, 7.114, 10.08], [-2.138, 8.674, 11.855], [-3.963, 4.225, 11.947], [-5.958, 8.469, 12.02], [-1.929, 2.759, 12.104], [-0.003, 4.275, 12.178], [-3.978, 10.237, 12.198], [-3.112, 6.329, 12.703], [-7.338, 6.551, 13.668], [-0.352, 5.963, 13.891], [-5.555, 4.698, 13.976], [2.13, 4.295, 14.004], [0.34, 8.444, 14.174], [-4.965, 7.401, 14.179], [2.265, 6.904, 14.171], [-2.208, 7.802, 14.352], [0.078, 2.583, 15.676], [-1.686, 4.599, 16.044], [0.855, 5.098, 16.169], [-6.066, 6.159, 16.204], [3.416, 5.687, 16.194], [-2.878, 9.365, 16.239], [-4.228, 4.144, 16.311], [-3.503, 6.702, 16.28], [-5.425, 8.759, 16.324], [-0.89, 7.069, 16.399], [-2.395, 2.15, 16.504], [-5.01, 7.202, 18.552], [-5.696, 4.629, 18.545], [-2.449, 7.751, 18.536], [1.201, 3.596, 18.458], [0.496, 1.05, 18.448], [-4.251, 9.768, 18.541], [-0.539, 5.618, 18.598], [-1.307, 3.136, 18.609], [2.006, 6.152, 18.547], [-3.094, 5.167, 18.519], [0.134, 8.268, 18.577], [-6.084, 6.246, 20.852], [-2.788, 9.346, 20.879], [-3.55, 6.765, 20.746], [0.16, 2.655, 20.76], [3.444, 5.716, 20.811], [-5.356, 8.838, 20.846], [-1.632, 4.725, 20.945], [-2.41, 2.168, 20.777], [0.92, 5.197, 20.849], [-4.212, 4.175, 20.885], [-1.002, 7.312, 20.719]]}, "structure_relaxed_in_r2scan": {"lattice_angstrom": [[4.015, 5.667, 0.0], [-8.029, 5.667, 0.0], [1.9, -0.635, 40.24]], "species": ["Zn", "Zn", "Zn", "Zn", "Zn", "Zn", "Zn", "Zn", "Zn", "Zn", "Zn", "Zn", "Zn", "Zn", "Zn", "Zn", "Zn", "Zn", "Zn", "Zn", "Al", "As", "As", "Zn", "Al", "As", "As", "As", "As", "Ga", "Ga", "Ga", "Al", "Al", "Al", "As", "As", "As", "Ga", "As", "Ga", "As", "Ga", "As", "Al", "Al", "Al", "As", "As", "As", "Ga", "As", "Ga", "As", "Ga", "As", "Al", "Al", "Al", "As", "As", "As", "Ga", "As", "Ga", "As", "Ga", "As", "Al", "Al", "Al", "As", "As", "As", "Ga", "As", "Ga", "As", "Ga", "As", "As", "As", "As", "Al", "Al", "Al", "Ga", "Ga", "Ga", "As", "As", "As", "Zn", "As", "Zn", "Zn", "As", "As", "Zn", "Zn", "Zn", "Zn", "Zn", "Zn", "Zn", "Zn", "Zn", "Zn", "Zn", "Zn", "Zn", "Zn", "Zn", "Zn", "Zn", "Zn", "Zn", "Zn", "Zn", "Zn", "Zn", "Zn", "Zn", "Zn", "Zn", "Zn", "Zn", "Zn", "Zn", "Zn", "Zn", "Zn", "Zn", "Zn", "Zn", "Zn", "Zn", "Zn", "Zn", "Zn"], "cartesian_positions_angstrom": [[-1.524, 7.446, -16.837], [1.042, 8.088, -16.619], [-4.065, 6.88, -16.634], [2.036, 3.269, -16.539], [-6.624, 6.34, -16.416], [2.885, 5.94, -16.385], [-0.538, 2.987, -16.469], [-4.784, 4.325, -16.335], [-3.407, 9.495, -16.181], [0.329, 5.474, -16.304], [-2.198, 5.004, -15.866], [-2.696, 7.505, -14.404], [-5.372, 7.541, -14.355], [1.808, 6.992, -14.273], [-0.286, 8.397, -14.26], [2.443, 4.499, -14.169], [-6.99, 5.539, -13.956], [-4.008, 5.438, -13.986], [0.138, 2.333, -13.958], [-0.719, 5.839, -13.843], [-2.065, 2.769, -12.104], [-0.137, 4.319, -12.045], [-3.953, 9.978, -12.053], [-6.065, 8.596, -12.028], [-2.041, 8.428, -12.049], [-4.058, 4.195, -11.908], [-6.036, 7.147, -10.081], [1.985, 7.057, -10.064], [-2.029, 7.058, -10.024], [-3.997, 11.376, -10.018], [-0.023, 5.643, -9.972], [-4.068, 5.712, -9.953], [-2.024, 2.815, -8.047], [-6.02, 8.497, -8.036], [-2.029, 8.503, -8.028], [-4.022, 9.926, -8.035], [-4.03, 4.234, -8.011], [-0.012, 4.218, -8.0], [-4.015, 5.667, -6.022], [-2.007, 7.089, -6.022], [4.015, 5.667, -6.022], [-6.022, 7.089, -6.022], [0.0, 5.667, -6.022], [-2.007, 1.422, -6.022], [-2.007, 8.5, -4.015], [2.007, 2.833, -4.015], [-2.007, 2.833, -4.015], [-4.015, 4.245, -4.015], [-4.015, 9.911, -4.015], [0.0, 4.245, -4.015], [-4.015, 5.667, -2.007], [-2.007, 7.089, -2.007], [4.015, 5.667, -2.007], [-6.022, 7.089, -2.007], [0.0, 5.667, -2.007], [-2.007, 1.422, -2.007], [-2.007, 8.5, 0.0], [-6.022, 8.5, 0.0], [-2.007, 2.833, 0.0], [-4.015, 4.245, 0.0], [-4.015, 9.911, 0.0], [0.0, 4.245, 0.0], [-4.015, 5.667, 2.007], [-2.007, 7.089, 2.007], [4.015, 5.667, 2.007], [-6.022, 7.089, 2.007], [0.0, 5.667, 2.007], [-2.007, 1.422, 2.007], [-2.007, 8.5, 4.015], [-6.022, 8.5, 4.015], [-2.007, 2.833, 4.015], [-4.015, 4.245, 4.015], [-4.015, 9.911, 4.015], [0.0, 4.245, 4.015], [-4.015, 5.667, 6.022], [-2.007, 7.089, 6.022], [4.015, 5.667, 6.022], [-6.022, 7.089, 6.022], [0.0, 5.667, 6.022], [-2.007, 1.422, 6.022], [-3.987, 4.233, 7.995], [0.022, 4.248, 8.025], [-3.979, 9.914, 8.013], [-5.997, 8.529, 8.001], [-1.98, 8.501, 8.013], [-1.977, 2.825, 8.04], [-3.96, 5.751, 9.902], [-3.98, 11.398, 9.964], [0.086, 5.655, 10.038], [-5.97, 7.118, 9.99], [-1.928, 7.066, 9.983], [2.045, 7.104, 10.048], [-1.968, 8.556, 11.818], [-3.896, 4.287, 11.902], [-6.011, 8.466, 11.958], [-1.873, 2.766, 12.076], [0.037, 4.312, 12.096], [-3.916, 10.094, 12.053], [-3.288, 5.5, 13.916], [-7.573, 6.472, 13.57], [-0.451, 5.877, 13.889], [-5.835, 4.626, 13.768], [2.188, 4.372, 13.878], [0.19, 8.384, 14.025], [-5.161, 7.326, 14.091], [2.163, 6.94, 14.282], [-2.318, 7.728, 14.23], [0.082, 2.479, 15.731], [-1.704, 4.578, 15.85], [0.82, 5.062, 16.156], [-6.153, 6.127, 16.226], [3.366, 5.628, 16.311], [-2.858, 9.315, 16.228], [-4.243, 4.12, 16.273], [-3.613, 6.789, 16.264], [-5.444, 8.769, 16.302], [-0.964, 7.153, 16.466], [-2.396, 2.135, 16.667], [-4.993, 7.162, 18.859], [-5.702, 4.621, 18.464], [-2.422, 7.747, 18.867], [1.221, 3.602, 18.531], [0.555, 0.989, 18.825], [-4.224, 9.74, 18.845], [-0.537, 5.63, 18.644], [-1.283, 3.122, 18.916], [2.006, 6.192, 18.882], [-3.095, 5.172, 18.503], [0.115, 8.304, 18.772], [-6.103, 6.212, 21.428], [-2.84, 9.3, 21.55], [-3.579, 6.694, 21.095], [0.089, 2.674, 21.343], [3.412, 5.701, 21.171], [-5.397, 8.823, 21.38], [-1.77, 4.74, 21.067], [-2.454, 2.169, 21.292], [0.832, 5.182, 21.19], [-4.277, 4.133, 21.643], [-1.005, 7.286, 21.114]]}}, {"contact_face": "(0001)", "contact_strains_percent": [1.8, -0.4], "area_angstrom2": 91.0, "formula": "Al28As61Ga30Zn85", "electron_barrier_eV": 1.04, "hole_barrier_eV": 0.7, "interface_energy_J_per_m2": 0.74, "rough_electron_barriers_at_the_semiconductors_upper_and_lower_faces_from_the_field_in_its_middle_eV": [1.11, 0.97], "k_mesh": [4, 2, 1], "largest_force_eV_per_angstrom": 0.04, "relaxation_settled": true, "thickest_mixed_layer_angstrom": 1.8, "contact_atoms": 85, "contact_atoms_over_3.6_angstrom_from_the_semiconductors": 64, "structure_from_the_learned_potential": {"lattice_angstrom": [[-8.029, 0.0, 0.0], [-4.015, -11.333, 0.0], [-3.452, 0.662, 44.607]], "species": ["Zn", "Zn", "Zn", "Zn", "Zn", "Zn", "Zn", "Zn", "Zn", "Zn", "Zn", "Zn", "Zn", "Zn", "Zn", "Zn", "Zn", "Zn", "Zn", "Zn", "Zn", "Zn", "Zn", "Zn", "Zn", "Zn", "Zn", "Zn", "Zn", "As", "As", "As", "As", "As", "Ga", "Zn", "Ga", "Ga", "Al", "Al", "As", "Al", "Al", "As", "As", "As", "As", "As", "As", "As", "Ga", "Ga", "Ga", "Ga", "Al", "Al", "Al", "Al", "As", "As", "As", "As", "Ga", "As", "Ga", "As", "Ga", "As", "Ga", "As", "Al", "Al", "Al", "Al", "As", "As", "As", "As", "Ga", "As", "Ga", "As", "Ga", "As", "Ga", "As", "Al", "Al", "Al", "Al", "As", "As", "As", "As", "Ga", "As", "Ga", "As", "Ga", "As", "Ga", "As", "Al", "Al", "Al", "Al", "As", "As", "As", "As", "Ga", "As", "Ga", "As", "Ga", "As", "Ga", "As", "As", "As", "As", "As", "Al", "Al", "Al", "Al", "Ga", "Ga", "Ga", "Ga", "As", "As", "As", "As", "As", "As", "As", "Al", "As", "Al", "Al", "Al", "Zn", "As", "Ga", "Ga", "Ga", "As", "As", "As", "Zn", "Zn", "Zn", "Zn", "Zn", "Zn", "Zn", "Zn", "Zn", "Zn", "Zn", "Zn", "Zn", "Zn", "Zn", "Zn", "Zn", "Zn", "Zn", "Zn", "Zn", "Zn", "Zn", "Zn", "Zn", "Zn", "Zn", "Zn", "Zn", "Zn", "Zn", "Zn", "Zn", "Zn", "Zn", "Zn", "Zn", "Zn", "Zn", "Zn", "Zn", "Zn", "Zn", "Zn", "Zn", "Zn", "Zn", "Zn", "Zn", "Zn", "Zn", "Zn", "Zn", "Zn"], "cartesian_positions_angstrom": [[-4.01, -1.925, -19.498], [-6.68, -1.898, -19.503], [-1.34, -1.904, -19.503], [-4.01, -10.927, -19.471], [-5.366, -8.609, -19.47], [-4.007, -6.268, -19.326], [-10.676, -8.616, -19.487], [-9.345, -6.317, -19.259], [-6.698, -6.302, -19.309], [-8.025, -8.627, -19.315], [-9.327, -10.914, -19.318], [-6.721, -10.916, -19.303], [-8.024, -4.002, -18.76], [-5.372, -3.97, -18.625], [-2.653, -3.964, -18.612], [-4.008, -9.385, -17.249], [-6.605, -0.303, -17.214], [-1.409, -0.301, -17.206], [-2.637, -7.257, -16.998], [-5.393, -7.256, -17.013], [-4.011, -0.406, -16.91], [-8.027, -7.283, -16.794], [-4.013, -5.116, -16.704], [-6.722, -5.032, -16.619], [-9.326, -5.03, -16.617], [-9.383, -9.46, -16.474], [-6.673, -9.459, -16.482], [-5.377, -2.558, -16.16], [-2.626, -2.543, -16.148], [-8.018, -1.739, -15.803], [-5.962, -4.046, -14.156], [-2.051, -4.048, -14.157], [-10.053, -9.95, -14.086], [-5.99, -9.949, -14.092], [-8.022, -0.107, -13.962], [-8.02, -5.397, -14.068], [-4.008, -5.445, -13.874], [-8.022, -11.13, -13.598], [-6.056, -8.478, -12.113], [-9.991, -8.477, -12.111], [-8.023, -7.024, -12.22], [-6.054, -2.839, -11.998], [-1.962, -2.839, -11.998], [-4.009, -7.109, -12.102], [-8.023, -1.42, -11.922], [-4.008, -1.498, -11.926], [-10.022, -9.868, -10.06], [-6.027, -9.868, -10.062], [-6.024, -4.292, -10.041], [-1.995, -4.292, -10.041], [-8.025, -5.73, -10.101], [-4.01, -5.698, -10.042], [-8.025, 0.054, -9.977], [-4.01, 0.029, -9.972], [-6.028, -2.846, -8.038], [-1.999, -2.846, -8.038], [-10.027, -8.496, -8.027], [-6.03, -8.496, -8.027], [-8.028, -7.087, -8.045], [-8.028, -1.421, -8.02], [-4.014, -7.103, -8.03], [-4.013, -1.439, -8.016], [-8.029, -5.667, -6.022], [-10.037, -9.911, -6.022], [-4.015, -5.667, -6.022], [-6.022, -9.911, -6.022], [-4.015, 0.0, -6.022], [-6.022, -4.245, -6.022], [0.0, 0.0, -6.022], [-2.007, -4.245, -6.022], [-10.037, -8.5, -4.015], [-6.022, -8.5, -4.015], [-6.022, -2.833, -4.015], [-2.007, -2.833, -4.015], [-8.029, -7.089, -4.015], [-4.015, -7.089, -4.015], [-4.015, -1.422, -4.015], [-8.029, -1.422, -4.015], [-8.029, -5.667, -2.007], [-10.037, -9.911, -2.007], [-4.015, -5.667, -2.007], [-6.022, -9.911, -2.007], [-4.015, 0.0, -2.007], [-6.022, -4.245, -2.007], [0.0, 0.0, -2.007], [-2.007, -4.245, -2.007], [-10.037, -8.5, 0.0], [-6.022, -8.5, 0.0], [-6.022, -2.833, 0.0], [-2.007, -2.833, 0.0], [-8.029, -7.089, 0.0], [-4.015, -7.089, 0.0], [-4.015, -1.422, 0.0], [-8.029, -1.422, 0.0], [-8.029, -5.667, 2.007], [-10.037, -9.911, 2.007], [-4.015, -5.667, 2.007], [-6.022, -9.911, 2.007], [-4.015, 0.0, 2.007], [-6.022, -4.245, 2.007], [0.0, 0.0, 2.007], [-2.007, -4.245, 2.007], [-10.037, -8.5, 4.015], [-6.022, -8.5, 4.015], [-6.022, -2.833, 4.015], [-2.007, -2.833, 4.015], [-8.029, -7.089, 4.015], [-4.015, -7.089, 4.015], [-4.015, -1.422, 4.015], [-8.029, -1.422, 4.015], [-8.029, -5.667, 6.022], [-10.037, -9.911, 6.022], [-4.015, -5.667, 6.022], [-6.022, -9.911, 6.022], [-4.015, 0.0, 6.022], [-6.022, -4.245, 6.022], [0.0, 0.0, 6.022], [-2.007, -4.245, 6.022], [-8.033, -1.433, 8.03], [-4.02, -1.428, 8.028], [-8.033, -7.088, 8.03], [-4.016, -7.084, 8.038], [-6.025, -8.498, 8.024], [-10.04, -8.498, 8.027], [-2.013, -2.837, 8.036], [-6.024, -2.839, 8.037], [-8.034, -0.004, 10.031], [-4.027, -0.004, 10.034], [-4.019, -5.651, 10.046], [-8.025, -5.675, 10.047], [-10.052, -9.919, 10.032], [-6.026, -9.916, 10.024], [-6.029, -4.238, 10.055], [-1.998, -4.24, 10.056], [-4.04, -1.445, 12.044], [-8.057, -7.08, 12.053], [-7.994, -1.421, 12.067], [-10.052, -8.45, 11.984], [-4.025, -7.053, 12.069], [-6.048, -8.471, 11.999], [-2.003, -2.801, 12.041], [-6.021, -2.898, 12.112], [-8.164, -5.707, 14.059], [-6.041, -9.925, 13.97], [-8.025, 0.007, 14.05], [-4.006, -0.062, 14.053], [-4.037, -5.639, 14.102], [-9.917, -9.766, 14.056], [-6.118, -4.375, 14.101], [-2.079, -4.047, 14.166], [-8.817, -7.948, 15.606], [-6.235, -8.296, 15.729], [-1.982, -2.344, 15.951], [-9.96, -5.769, 16.016], [-3.994, -7.187, 16.068], [-11.344, -9.732, 16.1], [-6.186, -3.122, 16.079], [-4.467, -1.123, 16.173], [-7.703, -1.028, 16.236], [-6.101, -6.364, 17.64], [-7.544, -8.732, 17.874], [-4.821, -8.699, 17.996], [-2.072, -4.199, 18.194], [-6.173, -10.908, 18.26], [-4.781, -4.182, 18.245], [-6.092, -1.823, 18.179], [-8.696, -6.415, 18.236], [-10.12, -8.63, 18.17], [-3.404, -1.948, 18.271], [-8.786, -10.912, 18.354], [-8.826, -1.936, 18.26], [-7.422, -4.212, 18.277], [-11.509, -10.934, 18.383], [-3.481, -6.36, 18.465], [-3.474, -7.914, 20.572], [-6.14, -7.875, 20.24], [-4.812, -10.15, 20.601], [-8.782, -7.902, 20.511], [-7.468, -10.15, 20.608], [-2.119, -1.116, 20.518], [-10.142, -10.158, 20.576], [-4.78, -1.146, 20.578], [-3.445, -3.438, 20.599], [-7.462, -1.136, 20.579], [-6.113, -3.412, 20.579], [-4.827, -5.655, 20.71], [-8.802, -3.419, 20.536], [-7.444, -5.659, 20.661], [-10.122, -5.65, 20.648], [-3.45, -6.386, 22.943], [-6.129, -6.367, 22.946], [-4.786, -8.657, 22.862], [-8.806, -6.372, 22.928], [-7.451, -8.643, 22.8], [-6.117, -10.953, 22.864], [-10.149, -8.675, 22.909], [-8.815, -10.95, 22.889], [-3.447, -1.915, 22.834], [-11.476, -10.961, 22.914], [-6.123, -1.92, 22.822], [-4.795, -4.107, 23.188], [-8.815, -1.914, 22.821], [-7.472, -4.104, 23.032], [-2.112, -4.115, 23.08]]}, "structure_relaxed_in_r2scan": {"lattice_angstrom": [[-8.029, 0.0, 0.0], [-4.015, -11.333, 0.0], [-3.424, 0.744, 44.5]], "species": ["Zn", "Zn", "Zn", "Zn", "Zn", "Zn", "Zn", "Zn", "Zn", "Zn", "Zn", "Zn", "Zn", "Zn", "Zn", "Zn", "Zn", "Zn", "Zn", "Zn", "Zn", "Zn", "Zn", "Zn", "Zn", "Zn", "Zn", "Zn", "Zn", "As", "As", "As", "As", "As", "Ga", "Zn", "Ga", "Ga", "Al", "Al", "As", "Al", "Al", "As", "As", "As", "As", "As", "As", "As", "Ga", "Ga", "Ga", "Ga", "Al", "Al", "Al", "Al", "As", "As", "As", "As", "Ga", "As", "Ga", "As", "Ga", "As", "Ga", "As", "Al", "Al", "Al", "Al", "As", "As", "As", "As", "Ga", "As", "Ga", "As", "Ga", "As", "Ga", "As", "Al", "Al", "Al", "Al", "As", "As", "As", "As", "Ga", "As", "Ga", "As", "Ga", "As", "Ga", "As", "Al", "Al", "Al", "Al", "As", "As", "As", "As", "Ga", "As", "Ga", "As", "Ga", "As", "Ga", "As", "As", "As", "As", "As", "Al", "Al", "Al", "Al", "Ga", "Ga", "Ga", "Ga", "As", "As", "As", "As", "As", "As", "As", "Al", "As", "Al", "Al", "Al", "Zn", "As", "Ga", "Ga", "Ga", "As", "As", "As", "Zn", "Zn", "Zn", "Zn", "Zn", "Zn", "Zn", "Zn", "Zn", "Zn", "Zn", "Zn", "Zn", "Zn", "Zn", "Zn", "Zn", "Zn", "Zn", "Zn", "Zn", "Zn", "Zn", "Zn", "Zn", "Zn", "Zn", "Zn", "Zn", "Zn", "Zn", "Zn", "Zn", "Zn", "Zn", "Zn", "Zn", "Zn", "Zn", "Zn", "Zn", "Zn", "Zn", "Zn", "Zn", "Zn", "Zn", "Zn", "Zn", "Zn", "Zn", "Zn", "Zn", "Zn"], "cartesian_positions_angstrom": [[-4.018, -1.944, -19.439], [-6.69, -1.922, -19.449], [-1.338, -1.914, -19.432], [-4.022, -10.95, -19.395], [-5.397, -8.658, -19.398], [-4.012, -6.324, -19.269], [-10.663, -8.66, -19.401], [-9.363, -6.356, -19.258], [-6.711, -6.37, -19.287], [-8.039, -8.659, -19.319], [-9.327, -10.923, -19.308], [-6.742, -10.953, -19.342], [-8.029, -4.093, -18.962], [-5.395, -4.043, -18.709], [-2.638, -4.034, -18.708], [-4.007, -9.372, -17.206], [-6.602, -0.313, -17.218], [-1.429, -0.272, -17.214], [-2.652, -7.243, -16.984], [-5.374, -7.237, -17.003], [-4.007, -0.379, -16.93], [-8.028, -7.262, -16.845], [-4.006, -5.062, -16.754], [-6.724, -5.013, -16.664], [-9.336, -5.028, -16.664], [-9.385, -9.434, -16.462], [-6.67, -9.422, -16.431], [-5.365, -2.571, -16.175], [-2.653, -2.569, -16.169], [-8.045, -1.77, -15.853], [-5.952, -4.001, -14.15], [-2.053, -3.995, -14.141], [-10.049, -9.974, -14.098], [-5.994, -9.958, -14.072], [-8.031, -0.13, -14.0], [-8.018, -5.318, -14.034], [-4.002, -5.439, -13.964], [-8.019, -11.156, -13.582], [-6.051, -8.463, -12.121], [-9.994, -8.466, -12.139], [-8.023, -7.008, -12.23], [-6.048, -2.832, -11.982], [-1.954, -2.831, -11.978], [-4.007, -7.085, -12.144], [-8.016, -1.405, -11.926], [-4.003, -1.499, -11.892], [-10.024, -9.852, -10.071], [-6.02, -9.855, -10.063], [-6.03, -4.299, -10.034], [-1.992, -4.296, -10.029], [-8.028, -5.734, -10.103], [-4.01, -5.694, -10.071], [-8.021, 0.066, -9.992], [-4.009, 0.052, -9.975], [-6.026, -2.843, -8.04], [-1.999, -2.841, -8.037], [-10.029, -8.49, -8.029], [-6.022, -8.49, -8.026], [-8.026, -7.084, -8.04], [-8.026, -1.409, -8.027], [-4.011, -7.088, -8.038], [-4.013, -1.424, -8.019], [-8.029, -5.667, -6.022], [-10.037, -9.911, -6.022], [-4.015, -5.667, -6.022], [-6.022, -9.911, -6.022], [-4.015, 0.0, -6.022], [-6.022, -4.245, -6.022], [0.0, 0.0, -6.022], [-2.007, -4.245, -6.022], [-10.037, -8.5, -4.015], [-6.022, -8.5, -4.015], [-6.022, -2.833, -4.015], [-2.007, -2.833, -4.015], [-8.029, -7.089, -4.015], [-4.015, -7.089, -4.015], [-4.015, -1.422, -4.015], [-8.029, -1.422, -4.015], [-8.029, -5.667, -2.007], [-10.037, -9.911, -2.007], [-4.015, -5.667, -2.007], [-6.022, -9.911, -2.007], [-4.015, 0.0, -2.007], [-6.022, -4.245, -2.007], [0.0, 0.0, -2.007], [-2.007, -4.245, -2.007], [-10.037, -8.5, 0.0], [-6.022, -8.5, 0.0], [-6.022, -2.833, 0.0], [-2.007, -2.833, 0.0], [-8.029, -7.089, 0.0], [-4.015, -7.089, 0.0], [-4.015, -1.422, 0.0], [-8.029, -1.422, 0.0], [-8.029, -5.667, 2.007], [-10.037, -9.911, 2.007], [-4.015, -5.667, 2.007], [-6.022, -9.911, 2.007], [-4.015, 0.0, 2.007], [-6.022, -4.245, 2.007], [0.0, 0.0, 2.007], [-2.007, -4.245, 2.007], [-10.037, -8.5, 4.015], [-6.022, -8.5, 4.015], [-6.022, -2.833, 4.015], [-2.007, -2.833, 4.015], [-8.029, -7.089, 4.015], [-4.015, -7.089, 4.015], [-4.015, -1.422, 4.015], [-8.029, -1.422, 4.015], [-8.029, -5.667, 6.022], [-10.037, -9.911, 6.022], [-4.015, -5.667, 6.022], [-6.022, -9.911, 6.022], [-4.015, 0.0, 6.022], [-6.022, -4.245, 6.022], [0.0, 0.0, 6.022], [-2.007, -4.245, 6.022], [-8.039, -1.427, 8.024], [-4.023, -1.42, 8.03], [-8.039, -7.087, 8.027], [-4.02, -7.085, 8.035], [-6.03, -8.502, 8.031], [-10.044, -8.502, 8.037], [-2.018, -2.838, 8.043], [-6.027, -2.836, 8.038], [-8.044, -0.002, 10.023], [-4.04, -0.004, 10.043], [-4.028, -5.662, 10.047], [-8.036, -5.679, 10.045], [-10.063, -9.918, 10.051], [-6.039, -9.918, 10.037], [-6.038, -4.255, 10.041], [-2.012, -4.247, 10.062], [-4.07, -1.458, 12.038], [-8.077, -7.07, 12.049], [-7.998, -1.449, 12.025], [-10.064, -8.457, 12.026], [-4.035, -7.048, 12.074], [-6.063, -8.459, 12.019], [-2.023, -2.808, 12.057], [-6.037, -2.933, 12.108], [-8.24, -5.721, 14.079], [-6.058, -10.004, 13.922], [-8.03, -0.054, 14.024], [-4.048, -0.105, 14.079], [-4.078, -5.645, 14.121], [-9.916, -9.721, 14.139], [-6.176, -4.411, 14.09], [-2.13, -4.033, 14.216], [-8.637, -7.93, 15.639], [-6.139, -8.687, 15.896], [-1.998, -2.328, 15.986], [-9.989, -5.838, 16.019], [-4.126, -7.18, 16.07], [-11.489, -9.698, 16.079], [-6.19, -3.09, 16.01], [-4.544, -1.146, 16.188], [-7.679, -1.042, 16.213], [-6.078, -6.377, 18.092], [-7.512, -8.686, 17.988], [-4.771, -8.664, 18.139], [-2.059, -4.168, 18.252], [-6.146, -10.903, 18.256], [-4.758, -4.128, 18.237], [-6.1, -1.833, 18.182], [-8.689, -6.389, 18.213], [-10.097, -8.642, 18.25], [-3.385, -1.91, 18.3], [-8.767, -10.914, 18.331], [-8.818, -1.904, 18.278], [-7.416, -4.176, 18.25], [-11.471, -10.925, 18.32], [-3.395, -6.333, 18.349], [-3.449, -7.892, 20.515], [-6.132, -7.886, 20.418], [-4.781, -10.136, 20.514], [-8.769, -7.882, 20.529], [-7.462, -10.126, 20.547], [-2.112, -1.099, 20.506], [-10.123, -10.163, 20.552], [-4.776, -1.132, 20.554], [-3.438, -3.41, 20.574], [-7.445, -1.119, 20.539], [-6.108, -3.396, 20.533], [-4.797, -5.635, 20.63], [-8.78, -3.402, 20.534], [-7.43, -5.629, 20.631], [-10.11, -5.635, 20.575], [-3.421, -6.381, 22.836], [-6.11, -6.364, 22.887], [-4.769, -8.652, 22.804], [-8.781, -6.355, 22.859], [-7.428, -8.633, 22.822], [-6.091, -10.936, 22.804], [-10.117, -8.654, 22.832], [-8.782, -10.938, 22.825], [-3.423, -1.895, 22.817], [-11.458, -10.938, 22.806], [-6.107, -1.891, 22.794], [-4.769, -4.102, 22.983], [-8.784, -1.895, 22.814], [-7.433, -4.085, 22.941], [-2.081, -4.1, 22.982]]}}], "notes_on_the_results": {"notes": ["in cell 2 the two interfaces together are rich in the semiconductor's anions, as the search could choose among a face's endings and add atoms; a real contact with fewer to draw on could have another barrier", "in 1 of its 3 cells the two crystals have mixed, so the interface isn't abrupt: the barrier there is that of the mixed layer found, and not of the contact's own crystal and face, and the interface energy includes the heat of that reaction, as far as this thin cell and short search let it go", "the search could add or remove atoms at the chemical potentials given, as if from a reservoir, and the interface energy includes what that gained; had the two crystals been their only source, with pure elements left over or the alloy's proportions shifted, the same cells would give 0.88 J/m², or less if those elements reacted in turn", "the learned potential has this contact's own cell up to 12% from r²SCAN's, so its choice of cells, and the strain energy that the interface energy rests on, are less sure"]}, "run_times": ["structure search with the learned potential PET-MAD, 3 runs (140 to 204 atoms): 928 to 1,543 s each on 16 vCPUs (AMD EPYC).", "r²SCAN relaxation in our DFT code, 2 runs (140 to 143 atoms): 281 to 858 s each on 16 vCPUs (Intel Xeon).", "r²SCAN single point in our DFT code (143 atoms): 3,300 s on 16 vCPUs (Intel Xeon).", "r²SCAN single point in our DFT code (140 atoms): 652 s on 16 vCPUs (AMD EPYC).", "r²SCAN relaxation in our DFT code (204 atoms): 374 s on 60 vCPUs (Intel Xeon).", "r²SCAN single point in our DFT code (204 atoms): 282 s on 60 vCPUs (AMD EPYC)."]}